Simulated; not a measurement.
{"material": "Sr₀.₅Pb₀.₅HfO₃/La₀.₅Y₀.₅ScO₃ on KNbO₃(001)", "family": "junctions of perovskite oxides", "design": {"substrate": "KNbO3", "face": "001", "first": "Sr0.5Pb0.5HfO3", "second": "La0.5Y0.5ScO3"}, "junction": "Sr₀.₅Pb₀.₅HfO₃/La₀.₅Y₀.₅ScO₃ on KNbO₃(001)", "structure": "perovskite", "substrate": "KNbO₃", "face": "(001)", "method": {"program": "dft", "version": "0.2.0 for most permittivities and relaxations of superlattices", "settings": "PAW at 520 eV. Each layer is relaxed in r²SCAN as a strained bulk crystal. Its band edges are those of a dielectric-dependent hybrid, which is PBE0 with its share of exact exchange set once to the inverse of the layer's electronic permittivity in r²SCAN. r²SCAN adds the shifts from a finer k-mesh and from spin–orbit coupling. The potentials at the atoms of an r²SCAN superlattice line up the two layers, whose middles are held while the interfaces relax, and the barriers are the mean of its two interfaces'."}, "check_against_measurements": {"summary": "The barrier for holes was compared with five measured junctions (Schafranek et al., 2011; Treske et al., 2015; Baniecki et al., 2017; Kim et al., 2019; Hoffmann et al., 2026), which are too few for a verdict. Two of the five are photoemission values that their authors think 0.3 and 0.4 eV too small, and two more junctions were left out since laboratories disagree. Its mean error was 0.58 eV in a value, more than the measured values' mean size of 0.34 eV, and 0.43 eV in a change between two junctions, which beats predicting no change (0.73 eV) only through one of the five. Two barriers calculated as 1.1 eV were measured as 0.16 and 0.30 eV, and one calculated as −0.54 eV as 0.15 eV. HSE06, which hadn't been chosen beforehand, did better on the same five, with 0.37 eV in a value and 0.16 eV in a change. The barrier for electrons did worse than predicting no change, with a mean error of 1.2 eV on six junctions, whose values were derived from valence offsets and gaps, or from tunnelling fits that their authors call underestimates (Kim et al., 2017 and 2019; Cho et al., 2021). Alloys and the gaps are unchecked.", "properties": {"barrier for holes": {"bar": "missed, with too few cases, an error in a change of 0.43 eV, against a bar of 0.35 and 0.73 for predicting no change, and an error in a value of 0.58 eV, against a bar of 0.17", "least_change_taken_as_resolved": "0.75 eV"}}, "failed": {"barrier for electrons": "an error in a change of 0.83 eV, against a bar of 0.13 and 0.27 for predicting no change"}}, "warnings": "An alloy is one small ordered cell, the interfaces are undoped, and the atoms don't vibrate. Whether a layer could be grown, or would relax its strain, separate or take another structure, is untested. Each bulk layer keeps a centre of inversion, so a ferroelectric is calculated unpolarised. The superlattice's free planes can polarise. In five junctions with a titanate, barring their moves in the plane changed the r²SCAN line-up by up to 0.05 eV. Relaxed in the DFT code's r²SCAN, eleven alloys' lattice constants lay from 0.1% below to 0.8% above the interpolated ones, so an alloy's strains can be out by that much. Two B cations in equal amounts are in rock-salt order, whose gap may be far from a random alloy's. The layers share an AO plane at one interface and a BO₂ plane at the other, and the barriers are the mean of the two. Those planes leave no charge even where the cations' valences differ, so any electron gas is left out.", "definitions": "The barrier for electrons is the second layer's conduction edge less the first's, and that for holes is the first's valence edge less the second's. Of the four methods, the last is the result, and the only one that the check against measurements speaks of. The substrate only sets the lattice in the plane. Strain is positive under tension, against a lattice that in an alloy is interpolated linearly between calculated ones.", "barriers_from_the_first_layer_into_the_second_eV": {"r²SCAN": {"electrons": 0.626, "holes": 0.251}, "HSE06": {"electrons": 1.062, "holes": 0.521}, "dielectric-dependent hybrid": {"electrons": 1.093, "holes": 0.598}, "that hybrid with spin–orbit coupling": {"electrons": 1.835, "holes": 0.588}}, "calculated_alignment": "straddling (type I)", "layers": [{"material": "Sr₀.₅Pb₀.₅HfO₃", "is_an_ordered_model_of_an_alloy": true, "strains_along_the_cell_vectors_in_the_plane_percent": [-2.5, -2.5], "principal_strains_in_the_plane_percent": [-2.5, -2.5], "strain_along_the_growth_percent": 2.5, "mean_bonds_A": {"Hf–O": 2.07}, "mean_B_O_B_angles_degrees": {"in the plane": 153.9, "across the plane": 171.6}, "electronic_permittivity_r2scan": 4.93, "share_of_exact_exchange": 0.203, "orbitals_of_the_edges_r2scan": {"valence": {"O 2p": 0.757, "Pb 6s": 0.236}, "conduction": {"O 2s": 0.116, "O 2p": 0.099, "Hf 5s": 0.006, "Hf 6s": 0.011, "Hf 5d": 0.051, "Sr 5s": 0.056, "Pb 6p": 0.655}}, "gap_eV": {"r²SCAN": 3.685, "HSE06": 4.279, "dielectric-dependent hybrid": 4.635, "that hybrid with spin–orbit coupling": 3.891}, "structure_before_relaxing_A": {"symbols": ["O", "O", "O", "O", "O", "O", "O", "O", "O", "O", "O", "O", "Hf", "Hf", "Hf", "Hf", "Sr", "Pb", "Sr", "Pb"], "cell": [[5.652, 0.0, 0.0], [0.0, 5.652, 0.0], [0.0, 0.0, 8.32355]], "positions": [[1.2717, 1.5543, -0.208094], [4.0977, 1.2717, 0.208094], [1.5543, 4.3803, -0.208094], [4.3803, 4.0977, 0.208094], [0.282593, 0.0, 2.080888], [2.543407, 2.826, 2.080888], [1.5543, 1.2717, 4.369869], [4.3803, 1.5543, 3.953681], [1.2717, 4.0977, 4.369869], [4.0977, 4.3803, 3.953681], [-0.282593, 0.0, 6.242663], [3.108593, 2.826, 6.242663], [0.0, 0.0, 0.0], [2.826, 2.826, 0.0], [0.0, 0.0, 4.161775], [2.826, 2.826, 4.161775], [2.826, 0.0, 2.080888], [0.0, 2.826, 2.080888], [2.826, 0.0, 6.242663], [0.0, 2.826, 6.242663]]}, "structure_after_relaxing_A": {"symbols": ["O", "O", "O", "O", "O", "O", "O", "O", "O", "O", "O", "O", "Hf", "Hf", "Hf", "Hf", "Sr", "Pb", "Sr", "Pb"], "cell": [[5.652, 0.0, 0.0], [0.0, 5.652, 0.0], [0.0, -0.035548, 8.403251]], "positions": [[1.105052, 1.686283, 8.307085], [3.903161, 1.078408, 0.081923], [1.748839, 4.538045, 8.321328], [4.546948, 3.930169, 0.096166], [0.139681, -0.008887, 2.100813], [2.655967, 2.817113, 2.100813], [1.748839, 1.060634, 4.283548], [4.546948, 1.704057, 4.10546], [1.105052, 3.912396, 4.297791], [3.903161, 4.555819, 4.119703], [5.512319, -0.026661, 6.302438], [2.996033, 2.799339, 6.302438], [-0.0, -0.0, 0.0], [2.826, 2.826, -0.0], [-0.0, -0.017774, 4.201625], [2.826, 2.808226, 4.201625], [2.811095, -0.008887, 2.100813], [0.067427, 2.817113, 2.100813], [2.840905, -0.026661, 6.302438], [-0.067427, 2.799339, 6.302438]]}}, {"material": "La₀.₅Y₀.₅ScO₃", "is_an_ordered_model_of_an_alloy": true, "strains_along_the_cell_vectors_in_the_plane_percent": [-0.02, -0.02], "principal_strains_in_the_plane_percent": [-0.02, -0.02], "strain_along_the_growth_percent": 0.29, "mean_bonds_A": {"Sc–O": 2.104}, "mean_B_O_B_angles_degrees": {"in the plane": 145.0, "across the plane": 142.2}, "electronic_permittivity_r2scan": 4.5, "share_of_exact_exchange": 0.222, "orbitals_of_the_edges_r2scan": {"valence": {"O 2p": 0.952, "La 5p": 0.012, "La 5d": 0.012, "Y 4d": 0.015}, "conduction": {"O 2p": 0.038, "Sc 3d": 0.688, "La 5d": 0.098, "La 4f": 0.153, "Y 4d": 0.023}}, "gap_eV": {"r²SCAN": 4.562, "HSE06": 5.862, "dielectric-dependent hybrid": 6.326, "that hybrid with spin–orbit coupling": 6.314}, "structure_before_relaxing_A": {"symbols": ["O", "O", "O", "O", "O", "O", "O", "O", "O", "O", "O", "O", "Sc", "Sc", "Sc", "Sc", "La", "Y", "La", "Y"], "cell": [[5.652, 0.0, 0.0], [0.0, 5.652, 0.0], [0.0, 0.0, 7.995849]], "positions": [[1.2717, 1.5543, -0.199885], [4.0977, 1.2717, 0.199885], [1.5543, 4.3803, -0.199885], [4.3803, 4.0977, 0.199885], [0.282616, 0.0, 1.998962], [2.543384, 2.826, 1.998962], [1.2717, 1.5543, 4.197809], [4.0977, 1.2717, 3.798039], [1.5543, 4.3803, 4.197809], [4.3803, 4.0977, 3.798039], [-0.282616, 0.0, 5.996887], [3.108616, 2.826, 5.996887], [0.0, 0.0, 0.0], [2.826, 2.826, 0.0], [0.0, 0.0, 3.997924], [2.826, 2.826, 3.997924], [2.826, 0.0, 1.998962], [0.0, 2.826, 1.998962], [2.826, 0.0, 5.996887], [0.0, 2.826, 5.996887]]}, "structure_after_relaxing_A": {"symbols": ["O", "O", "O", "O", "O", "O", "O", "O", "O", "O", "O", "O", "Sc", "Sc", "Sc", "Sc", "La", "Y", "La", "Y"], "cell": [[5.652, 0.0, 0.0], [0.0, 5.652, 0.0], [0.0, 0.0, 8.01844]], "positions": [[1.106329, 1.728278, 7.498251], [3.966872, 1.140369, 0.434975], [1.685128, 4.511631, 7.583465], [4.545671, 3.923722, 0.520189], [0.557901, 0.319803, 2.00461], [2.114865, 2.98721, 2.00461], [1.106329, 1.728278, 4.52941], [3.966872, 1.140369, 3.574245], [1.685128, 4.511631, 4.444195], [4.545671, 3.923722, 3.489031], [5.094099, -0.319803, 6.01383], [3.537135, 2.66479, 6.01383], [-0.0, 0.0, -0.0], [2.826, 2.826, -0.0], [-0.0, 0.0, 4.00922], [2.826, 2.826, 4.00922], [2.876415, -0.260786, 2.00461], [-0.090176, 2.539907, 2.00461], [2.775585, 0.260786, 6.01383], [0.090176, 3.112093, 6.01383]]}}], "superlattice": {"thicknesses_A": {"La₀.₅Y₀.₅ScO₃": 22.1, "Sr₀.₅Pb₀.₅HfO₃": 27.3}, "atoms_held": [1, 3, 6, 8, 11, 14, 17, 20, 23, 26, 29, 31, 34, 36, 39, 42, 45, 48, 51, 53, 56, 59, 63, 66, 70, 73, 76, 79, 82, 85, 89, 92, 95, 98, 102, 105, 108, 111, 115, 118], "structure_before_relaxing_A": {"symbols": ["O", "O", "O", "O", "O", "O", "O", "O", "O", "O", "O", "O", "O", "O", "O", "O", "O", "O", "O", "O", "O", "O", "O", "O", "O", "O", "O", "O", "O", "O", "O", "O", "O", "Sc", "Sc", "Sc", "Sc", "Sc", "Sc", "Sc", "Sc", "Sc", "Sc", "Sc", "La", "La", "La", "Y", "Y", "Y", "La", "La", "Y", "Y", "Y", "O", "O", "O", "O", "O", "O", "O", "O", "O", "O", "O", "O", "O", "O", "O", "O", "O", "O", "O", "O", "O", "O", "O", "O", "O", "O", "O", "O", "O", "O", "O", "O", "O", "O", "O", "O", "O", "O", "O", "Hf", "Hf", "Hf", "Hf", "Hf", "Hf", "Hf", "Hf", "Hf", "Hf", "Hf", "Hf", "Hf", "Sr", "Sr", "Sr", "Pb", "Pb", "Pb", "Sr", "Sr", "Sr", "Sr", "Pb", "Pb", "Pb"], "cell": [[5.652, 0.0, 0.0], [0.0, 5.652, 0.0], [0.0, -0.115531, 49.361276]], "positions": [[1.106329, 1.612747, 48.841087], [1.106329, 1.728278, 7.498251], [1.106329, 1.728278, 15.516691], [3.966872, 1.140369, 8.453415], [3.966872, 1.140369, 16.471855], [1.685128, 4.3961, 48.926301], [1.685128, 4.511631, 7.583465], [1.685128, 4.511631, 15.601905], [4.545671, 3.923722, 8.538629], [4.545671, 3.923722, 16.557069], [0.557901, 0.319803, 2.00461], [0.557901, 0.319803, 10.02305], [0.557901, 0.319803, 18.04149], [2.114865, 2.98721, 2.00461], [2.114865, 2.98721, 10.02305], [2.114865, 2.98721, 18.04149], [1.106329, 1.728278, 4.52941], [1.106329, 1.728278, 12.54785], [1.106329, 1.728278, 20.56629], [3.966872, 1.140369, 3.574245], [3.966872, 1.140369, 11.592685], [3.966872, 1.140369, 19.611125], [1.685128, 4.511631, 4.444195], [1.685128, 4.511631, 12.462635], [1.685128, 4.511631, 20.481075], [4.545671, 3.923722, 3.489031], [4.545671, 3.923722, 11.507471], [4.545671, 3.923722, 19.525911], [5.094099, 5.332197, 6.01383], [5.094099, 5.332197, 14.03227], [3.537135, 2.66479, 6.01383], [3.537135, 2.66479, 14.03227], [3.537135, 2.66479, 22.05071], [0.0, -0.0, -0.0], [0.0, -0.0, 8.01844], [0.0, -0.0, 16.03688], [2.826, 2.826, 8.01844], [2.826, 2.826, 16.03688], [0.0, -0.0, 4.00922], [0.0, -0.0, 12.02766], [0.0, -0.0, 20.0461], [2.826, 2.826, 4.00922], [2.826, 2.826, 12.02766], [2.826, 2.826, 20.0461], [2.876415, 5.391214, 2.00461], [2.876415, 5.391214, 10.02305], [2.876415, 5.391214, 18.04149], [5.561824, 2.539907, 2.00461], [5.561824, 2.539907, 10.02305], [5.561824, 2.539907, 18.04149], [2.775585, 0.260786, 6.01383], [2.775585, 0.260786, 14.03227], [0.090176, 3.112093, 6.01383], [0.090176, 3.112093, 14.03227], [0.090176, 3.112093, 22.05071], [1.105052, 1.712944, 24.055357], [1.105052, 1.677396, 32.458608], [1.105052, 1.641848, 40.861859], [3.903161, 1.069521, 24.233446], [3.903161, 1.033973, 32.636697], [3.903161, 0.998425, 41.039948], [3.903161, 1.078408, 0.081923], [1.748839, 4.564706, 24.0696], [1.748839, 4.529158, 32.472851], [1.748839, 4.49361, 40.876102], [4.546948, 3.921282, 24.247689], [4.546948, 3.885734, 32.65094], [4.546948, 3.850186, 41.054191], [4.546948, 3.930169, 0.096166], [0.139681, -0.017774, 26.252336], [0.139681, -0.053322, 34.655587], [0.139681, -0.08887, 43.058838], [2.655967, 2.808226, 26.252336], [2.655967, 2.772678, 34.655587], [2.655967, 2.73713, 43.058838], [1.748839, 1.051747, 28.435071], [1.748839, 1.016199, 36.838322], [1.748839, 0.980651, 45.241573], [4.546948, 1.69517, 28.256983], [4.546948, 1.659622, 36.660234], [4.546948, 1.624074, 45.063485], [1.105052, 3.903509, 28.449314], [1.105052, 3.867961, 36.852565], [1.105052, 3.832413, 45.255816], [3.903161, 4.546932, 28.271226], [3.903161, 4.511384, 36.674477], [3.903161, 4.475836, 45.077728], [5.512319, -0.0, 22.05071], [5.512319, -0.035548, 30.453961], [5.512319, -0.071096, 38.857212], [5.512319, -0.106644, 47.260463], [2.996033, 2.790452, 30.453961], [2.996033, 2.754904, 38.857212], [2.996033, 2.719356, 47.260463], [-0.0, -0.008887, 24.151523], [-0.0, -0.044435, 32.554774], [-0.0, -0.079983, 40.958025], [2.826, 2.817113, 24.151523], [2.826, 2.781565, 32.554774], [2.826, 2.746017, 40.958025], [2.826, 2.826, 0.0], [-0.0, -0.026661, 28.353148], [-0.0, -0.062209, 36.756399], [-0.0, -0.097757, 45.15965], [2.826, 2.799339, 28.353148], [2.826, 2.763791, 36.756399], [2.826, 2.728243, 45.15965], [2.811095, -0.017774, 26.252336], [2.811095, -0.053322, 34.655587], [2.811095, -0.08887, 43.058838], [0.067427, 2.808226, 26.252336], [0.067427, 2.772678, 34.655587], [0.067427, 2.73713, 43.058838], [2.840905, -0.0, 22.05071], [2.840905, -0.035548, 30.453961], [2.840905, -0.071096, 38.857212], [2.840905, -0.106644, 47.260463], [5.584573, 2.790452, 30.453961], [5.584573, 2.754904, 38.857212], [5.584573, 2.719356, 47.260463]]}, "structure_after_relaxing_A": {"symbols": ["O", "O", "O", "O", "O", "O", "O", "O", "O", "O", "O", "O", "O", "O", "O", "O", "O", "O", "O", "O", "O", "O", "O", "O", "O", "O", "O", "O", "O", "O", "O", "O", "O", "Sc", "Sc", "Sc", "Sc", "Sc", "Sc", "Sc", "Sc", "Sc", "Sc", "Sc", "La", "La", "La", "Y", "Y", "Y", "La", "La", "Y", "Y", "Y", "O", "O", "O", "O", "O", "O", "O", "O", "O", "O", "O", "O", "O", "O", "O", "O", "O", "O", "O", "O", "O", "O", "O", "O", "O", "O", "O", "O", "O", "O", "O", "O", "O", "O", "O", "O", "O", "O", "O", "Hf", "Hf", "Hf", "Hf", "Hf", "Hf", "Hf", "Hf", "Hf", "Hf", "Hf", "Hf", "Hf", "Sr", "Sr", "Sr", "Pb", "Pb", "Pb", "Sr", "Sr", "Sr", "Sr", "Pb", "Pb", "Pb"], "cell": [[5.652, 0.0, 0.0], [0.0, 5.652, 0.0], [0.0, -0.115531, 49.361276]], "positions": [[1.038457, 1.673302, 49.19484], [1.106329, 1.728278, 7.498251], [1.108186, 1.720638, 15.508513], [3.966872, 1.140369, 8.453415], [3.956245, 1.137902, 16.484091], [1.810951, 4.520207, 49.120693], [1.685128, 4.511631, 7.583465], [1.674885, 4.507759, 15.603258], [4.545671, 3.923722, 8.538629], [4.529832, 3.931635, 16.607555], [0.515842, 0.273945, 2.019251], [0.557901, 0.319803, 10.02305], [0.548841, 0.324919, 18.059378], [2.156248, 2.976852, 2.012355], [2.114865, 2.98721, 10.02305], [2.103093, 2.984338, 18.054662], [1.120993, 1.724106, 4.519594], [1.106329, 1.728278, 12.54785], [1.042121, 1.757311, 20.553252], [3.980103, 1.154039, 3.574814], [3.966872, 1.140369, 11.592685], [3.960614, 1.165589, 19.619406], [1.69397, 4.512806, 4.44322], [1.685128, 4.511631, 12.462635], [1.601723, 4.458559, 20.486668], [4.549753, 3.923129, 3.469977], [4.545671, 3.923722, 11.507471], [4.520009, 3.927502, 19.630271], [5.091944, 5.32532, 6.015341], [5.094099, 5.332197, 14.03227], [3.545829, 2.666048, 6.016195], [3.537135, 2.66479, 14.03227], [3.460012, 2.742655, 22.112048], [0.034674, -0.043051, -0.020602], [0.0, 0.0, 8.01844], [-0.005123, 0.004929, 16.050237], [2.826, 2.826, 8.01844], [2.815653, 2.825503, 16.051156], [-0.005409, -0.011594, 4.012107], [0.0, 0.0, 12.02766], [0.000745, 0.021514, 20.065574], [2.851535, 2.839028, 4.026766], [2.826, 2.826, 12.02766], [2.765644, 2.816462, 20.064489], [2.860037, 5.432336, 2.008662], [2.876415, 5.391214, 10.02305], [2.869763, 5.395345, 18.068683], [5.568133, 2.498997, 1.971481], [5.561824, 2.539907, 10.02305], [5.536566, 2.547409, 18.105828], [2.774704, 0.263147, 6.017448], [2.775585, 0.260786, 14.03227], [0.101449, 3.10774, 6.010978], [0.090176, 3.112093, 14.03227], [0.0338, 3.156137, 21.968135], [1.072204, 1.765662, 23.632985], [1.105052, 1.677396, 32.458608], [1.10552, 1.640276, 40.880396], [3.866511, 1.088269, 24.381312], [3.903161, 1.033973, 32.636697], [3.90416, 1.005217, 41.060052], [3.996363, 1.228757, 0.424432], [1.631786, 4.495474, 23.851721], [1.748839, 4.529158, 32.472851], [1.749712, 4.499439, 40.849795], [4.507451, 3.980995, 24.399713], [4.546948, 3.885734, 32.65094], [4.552533, 3.842536, 41.025908], [4.488435, 3.960618, 0.476735], [0.271103, 0.004007, 26.226497], [0.139681, -0.053322, 34.655587], [0.142298, -0.178842, 43.053868], [2.551126, 2.824413, 26.222961], [2.655967, 2.772678, 34.655587], [2.632154, 2.800547, 43.053838], [1.767874, 1.042729, 28.472307], [1.748839, 1.016199, 36.838322], [1.697577, 1.021726, 45.211545], [4.53158, 1.67328, 28.201575], [4.546948, 1.659622, 36.660234], [4.506123, 1.611114, 44.94965], [1.111832, 3.905343, 28.456935], [1.105052, 3.867961, 36.852565], [1.136968, 3.885446, 45.349949], [3.947224, 4.51255, 28.214557], [3.903161, 4.511384, 36.674477], [3.887155, 4.476217, 45.074806], [5.202062, -0.263993, 22.124488], [5.500429, -0.046354, 30.443477], [5.512319, -0.071096, 38.857212], [5.376096, 0.076925, 47.241079], [3.016298, 2.809755, 30.441838], [2.996033, 2.754904, 38.857212], [3.052042, 2.611427, 47.269834], [-0.044083, 0.072759, 24.109207], [0.0, -0.044435, 32.554774], [-0.003004, -0.077927, 40.962665], [2.859744, 2.85453, 24.092556], [2.826, 2.781565, 32.554774], [2.820504, 2.755165, 40.957594], [2.752691, 2.826839, -0.016418], [0.021712, -0.011819, 28.332086], [0.0, -0.062209, 36.756399], [-0.02992, -0.102756, 45.168958], [2.818668, 2.791626, 28.326839], [2.826, 2.763791, 36.756399], [2.817439, 2.736026, 45.14805], [2.820955, -0.047402, 26.268189], [2.811095, -0.053322, 34.655587], [2.795027, -0.075986, 43.063291], [0.051195, 2.879097, 26.261898], [0.067427, 2.772678, 34.655587], [0.05695, 2.784886, 43.040591], [2.769244, 0.222537, 22.049803], [2.855324, -0.050283, 30.453494], [2.840905, -0.071096, 38.857212], [2.813204, -0.089995, 47.173009], [5.576415, 2.80702, 30.455748], [5.584573, 2.754904, 38.857212], [5.573319, 2.57302, 47.266692]]}}, "run_times": ["r²SCAN relaxation of a strained layer in the DFT code, 4 runs (20 atoms): 38 to 90 s each on 16 vCPUs (AMD EPYC, Intel Xeon).", "r²SCAN bands and permittivity of a strained layer in the DFT code, 2 runs (20 atoms): 141 to 142 s each on 16 vCPUs (AMD EPYC, Intel Xeon).", "r²SCAN, HSE06, dielectric-dependent hybrid and spin–orbit levels of a strained layer in the DFT code, 2 runs (20 atoms): 256 to 261 s each on 16 vCPUs (AMD EPYC, Intel Xeon).", "r²SCAN relaxation of the superlattice (120 atoms): 275 s on 16 vCPUs (AMD EPYC)."]}